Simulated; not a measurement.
{"formula": "SrTa4O11", "space_group": "P6_322", "property": "thermal expansion", "method": {"name": "the quasi-harmonic approximation to first order (Grüneisen's relation), by finite displacements in r²SCAN", "program": "The DFT code for the forces and stresses, with our own scripts for the phonons and their sums", "known_error": "In our test of r²SCAN on 31 insulators without moments, mostly simple and all bonded in three dimensions, the mean coefficient near 300 K was typically 9% from the measured one, and nine in ten were within 20%, while the seven whose axes were compared, all uniaxial, were typically 1 × 10⁻⁶/K off along an axis and 4 at worst, which a crystal that expands more may exceed."}, "notes": ["The phonons are frozen waves at 4 special wavevectors, in supercells of up to 128 atoms, with the crystal pulled and pushed by up to 0.8%.", "The modes and the stiffness are kept as at 0 K, so above 300 K a real crystal's coefficient usually rises further than these do.", "The full quasi-harmonic approximation, which lets the crystal soften as it swells and here, as a simplification, takes each frequency as a straight line in the strain, tends to overshoot in insulators.", "The listed modes are at the volume of 0 K, and their Grüneisen parameters are for pressure from all sides. A single mode's is less sure than a group's, above all at a low frequency.", "Left out are defects, melting and other changes of phase, and any anharmonicity beyond the modes' shift with strain.", "A mean coefficient is over the directions, and at one temperature unless a range is named. The bulk moduli are Reuss's bound. Those at 0 and 300 K are the static lattice's at those temperatures' volumes, so they have only the softening that comes from swelling. The modes are grouped by frequency, and their Grüneisen parameters are weighted by heat capacity. Those, the thermal pressures and any compliances are at the volume of 0 K with zero-point motion, and the mean coefficient is the thermal pressure over three times the modulus there.", "Wavevectors q are in the reciprocal axes of the conventional cell.", "The values leave out spin–orbit coupling.", "The remaining notes are on the crystal's structure and ground state.", "In a wide-gap oxide of Ti, V, Nb, Ta, Mo or W, the gap in r²SCAN is typically 0 to 15% below the measured edge of absorption, by our tests.", "With spin–orbit coupling a gap in r²SCAN is usually too narrow, so it needn't be nearer the real one than the gap without."], "structure": {"cell": {"a": 6.263, "c": 12.356}, "sites": [["Sr", "2c", "1/3", "2/3", 0.25], ["Ta", "2d", "1/3", "2/3", 0.75], ["Ta", "6g", 0.6433, 0, 0], ["O", "4f", "1/3", "2/3", 0.0342], ["O", "6g", 0.2448, 0, 0], ["O", "12i", 0.0624, 0.4344, 0.6542]], "relaxed_in": "r²SCAN", "starting_structure": "a measured one from the Crystallography Open Database"}, "values": {"mean_linear_expansion_at_300_K_1e-6_per_K": 4.8, "expansion_by_axis_at_300_K_1e-6_per_K": {"a": 8.0, "b": 8.0, "c": -1.7}, "thermal_pressure_by_axis_at_300_K_MPa_per_K": {"a": 3.1, "b": 3.1, "c": 1.2}, "compliances_at_0_K_per_TPa": {"S11 + S12": 2.93, "S13": -0.87, "S33": 3.04}, "mean_linear_expansion_by_temperature_1e-6_per_K": {"100 K": 2.2, "200 K": 3.7, "300 K": 4.8, "400 K": 5.4, "500 K": 5.7, "700 K": 6.1, "1000 K": 6.3, "1300 K": 6.4}, "mean_linear_expansion_from_300_to_1000_K_1e-6_per_K": 5.9, "fully_quasi_harmonic_expansion_at_300_K_1e-6_per_K": 5.0, "mean_gruneisen_parameter_at_300_K": 1.11, "mean_frequency_by_third_of_the_modes_cm-1": {"lowest": 143, "middle": 330, "highest": 635}, "gruneisen_parameter_by_third_of_the_modes": {"lowest": 1.2, "middle": 0.7, "highest": 1.5}, "part_of_mean_expansion_by_third_of_the_modes_1e-6_per_K": {"lowest": 2.3, "middle": 1.1, "highest": 1.4}, "thermal_pressure_at_300_K_MPa_per_K": 2.6, "zero_point_swelling_percent_of_volume": 0.54, "volume_at_300_K_Å3_per_atom": 13.22, "density_at_300_K_g_per_cm3": 7.75, "static_bulk_modulus_GPa": 187, "bulk_modulus_at_0_K_GPa": 184, "bulk_modulus_at_300_K_GPa": 183, "heat_capacity_at_constant_pressure_at_300_K_J_per_K_mol_atoms": 18.9, "specific_heat_at_300_K_J_per_g_K": 0.307, "calculated_wavevectors": [{"at": "A", "percent_of_zone": 6.2, "modes_as_cm-1_and_gruneisen_parameter": [[41, 0.3], [41, 0.3], [48, -0.1], [48, -0.1], [89, 0.2], [89, 0.2], [90, 0.8], [90, 0.8], [101, 0.0], [101, 0.0], [122, 1.5], [122, 1.5], [132, 2.2], [132, 2.2], [142, 0.3], [142, 0.3], [156, 2.4], [156, 2.4], [162, 2.4], [162, 2.4], [166, 0.6], [166, 0.6], [189, 0.08], [189, 0.08], [195, -0.49], [195, -0.49], [210, -0.86], [210, -0.86], [215, 0.14], [215, 0.14], [222, 0.47], [222, 0.47], [224, 1.61], [224, 1.61], [235, -0.73], [235, -0.73], [245, 1.4], [245, 1.4], [245, 0.15], [245, 0.15], [268, 1.75], [268, 1.75], [307, 0.84], [307, 0.84], [316, 0.47], [316, 0.47], [337, 0.59], [337, 0.59], [342, 0.81], [342, 0.81], [345, 0.66], [345, 0.66], [350, 0.46], [350, 0.46], [391, 1.4], [391, 1.4], [399, 1.77], [399, 1.77], [411, 1.28], [411, 1.28], [422, 0.22], [422, 0.22], [422, 1.4], [422, 1.4], [465, -0.1], [465, -0.1], [476, 2.45], [476, 2.45], [477, 2.24], [477, 2.24], [479, 0.69], [479, 0.69], [530, 1.64], [530, 1.64], [545, 0.79], [545, 0.79], [565, 2.0], [565, 2.0], [616, 1.82], [616, 1.82], [617, 2.1], [617, 2.1], [620, 1.97], [620, 1.97], [649, 1.93], [649, 1.93], [667, 1.82], [667, 1.82], [826, 1.04], [826, 1.04], [867, 1.17], [867, 1.17], [870, 1.16], [870, 1.16], [895, 1.01], [895, 1.01]]}, {"at": "q = (1/4, 0, 1/2)", "percent_of_zone": 37.5, "modes_as_cm-1_and_gruneisen_parameter": [[48, 4.0], [48, 4.0], [59, 2.0], [59, 2.0], [83, 0.9], [83, 0.9], [100, 0.5], [100, 0.5], [113, 0.5], [113, 0.5], [118, 1.0], [118, 1.0], [132, 0.8], [132, 0.8], [149, 1.2], [149, 1.2], [150, 1.6], [150, 1.6], [157, 0.7], [157, 0.7], [176, 0.88], [176, 0.88], [185, 0.6], [185, 0.6], [193, 0.7], [193, 0.7], [199, 0.25], [199, 0.25], [213, -0.05], [213, -0.05], [219, 0.34], [219, 0.34], [226, 0.38], [226, 0.38], [232, 0.05], [232, 0.05], [238, 0.56], [238, 0.56], [264, 1.14], [264, 1.14], [289, 0.39], [289, 0.39], [301, 0.7], [301, 0.7], [316, 0.59], [316, 0.59], [320, 0.57], [320, 0.57], [335, 0.81], [335, 0.81], [348, 0.72], [348, 0.72], [356, 0.93], [356, 0.93], [384, 0.9], [384, 0.9], [403, 1.21], [403, 1.21], [411, 1.11], [411, 1.11], [419, 1.3], [419, 1.3], [441, 0.83], [441, 0.83], [453, 0.51], [453, 0.51], [467, 1.12], [467, 1.12], [490, 1.97], [490, 1.97], [513, 1.69], [513, 1.69], [528, 1.64], [528, 1.64], [544, 1.08], [544, 1.08], [565, 1.9], [565, 1.9], [605, 1.85], [605, 1.85], [615, 1.93], [615, 1.93], [629, 2.0], [629, 2.0], [650, 1.94], [650, 1.94], [674, 1.85], [674, 1.85], [787, 1.23], [787, 1.23], [855, 1.12], [855, 1.12], [878, 1.04], [878, 1.04], [896, 1.01], [896, 1.01]]}, {"at": "L", "percent_of_zone": 18.8, "modes_as_cm-1_and_gruneisen_parameter": [[40, 9.4], [40, 9.4], [69, 0.5], [69, 0.5], [84, 2.6], [84, 2.6], [92, 0.1], [92, 0.1], [112, 1.2], [112, 1.2], [124, 0.8], [124, 0.8], [129, 0.9], [129, 0.9], [140, 0.8], [140, 0.8], [148, 1.2], [148, 1.2], [172, 0.9], [172, 0.9], [177, 1.16], [177, 1.16], [180, 1.09], [180, 1.09], [194, 0.94], [194, 0.94], [202, -0.19], [202, -0.19], [214, 0.2], [214, 0.2], [217, 0.22], [217, 0.22], [224, -0.01], [224, -0.01], [233, -0.04], [233, -0.04], [246, 0.41], [246, 0.41], [269, 0.92], [269, 0.92], [286, 0.74], [286, 0.74], [294, 0.6], [294, 0.6], [303, 0.17], [303, 0.17], [317, 0.5], [317, 0.5], [333, 1.03], [333, 1.03], [346, 0.55], [346, 0.55], [358, 0.82], [358, 0.82], [382, 0.84], [382, 0.84], [410, 1.2], [410, 1.2], [413, 1.08], [413, 1.08], [425, 1.19], [425, 1.19], [441, 0.94], [441, 0.94], [443, 0.65], [443, 0.65], [480, 1.61], [480, 1.61], [495, 1.17], [495, 1.17], [504, 1.83], [504, 1.83], [531, 1.43], [531, 1.43], [548, 1.66], [548, 1.66], [583, 1.82], [583, 1.82], [590, 1.88], [590, 1.88], [614, 1.91], [614, 1.91], [630, 1.98], [630, 1.98], [652, 1.84], [652, 1.84], [695, 1.89], [695, 1.89], [784, 1.29], [784, 1.29], [836, 1.07], [836, 1.07], [870, 1.01], [870, 1.01], [897, 1.0], [897, 1.0]]}, {"at": "q = (1/4, 1/4, 1/2)", "percent_of_zone": 37.5, "modes_as_cm-1_and_gruneisen_parameter": [[42, 9.5], [42, 9.5], [56, 5.0], [56, 5.0], [73, 0.3], [73, 0.3], [90, 0.3], [90, 0.3], [111, 1.1], [111, 1.1], [119, 1.2], [119, 1.2], [129, 0.7], [129, 0.7], [140, 0.9], [140, 0.9], [150, 0.8], [150, 0.8], [177, 1.04], [177, 1.04], [179, 0.82], [179, 0.82], [188, 0.74], [188, 0.74], [197, 0.19], [197, 0.19], [205, 0.33], [205, 0.33], [213, 0.89], [213, 0.89], [219, -0.19], [219, -0.19], [226, -0.16], [226, -0.16], [233, 0.06], [233, 0.06], [241, 0.6], [241, 0.6], [259, 0.92], [259, 0.92], [287, 0.9], [287, 0.9], [296, 0.58], [296, 0.58], [306, 0.16], [306, 0.16], [319, 0.42], [319, 0.42], [331, 1.07], [331, 1.07], [343, 0.52], [343, 0.52], [364, 0.75], [364, 0.75], [379, 1.05], [379, 1.05], [407, 1.18], [407, 1.18], [415, 1.08], [415, 1.08], [420, 1.13], [420, 1.13], [440, 0.9], [440, 0.9], [449, 0.71], [449, 0.71], [484, 1.23], [484, 1.23], [492, 1.69], [492, 1.69], [504, 1.78], [504, 1.78], [530, 1.13], [530, 1.13], [551, 1.89], [551, 1.89], [578, 1.82], [578, 1.82], [598, 1.87], [598, 1.87], [611, 1.94], [611, 1.94], [626, 1.94], [626, 1.94], [649, 1.84], [649, 1.84], [699, 1.9], [699, 1.9], [786, 1.29], [786, 1.29], [836, 1.06], [836, 1.06], [871, 1.01], [871, 1.01], [895, 1.01], [895, 1.01]]}]}, "measured": ["Measured: volume 13.05 Å³/atom (295 K, diffraction)."], "ground_state": {"method": "r²SCAN", "program": "dft", "energy_above_hull_meV_per_atom": 0, "magnetic_order": "none"}, "notes_on_the_results": {"notes": ["As a check, a set that samples the zone more coarsely (2 special wavevectors, in supercells of up to 64 atoms) gives a mean coefficient of 4.7 × 10⁻⁶/K and a mean Grüneisen parameter of 1.09, both at 300 K. Along an axis the two sets' coefficients differ by up to 0.6 × 10⁻⁶/K. Both sets were chosen by the learned potentials PET-OMAD and PET-MAD, which give 6.3 and 4.0 × 10⁻⁶/K for the mean coefficient at 300 K, on structures that the potentials relaxed and DFT didn't.", "In the coarser set of wavevectors, the Grüneisen parameters of the groups of modes differ by up to 0.05, and their mean frequencies by up to 1%.", "Modes with a negative Grüneisen parameter cancel under 1% of what the rest adds to the mean coefficient. In the coarser set that share is 2%.", "In DFT the crystal has no imaginary mode at the wavevectors that were calculated for these numbers, near the volume that zero-point motion gives it. It is stable throughout the zone in the learned potentials PET-OMAD and PET-MAD, on structures that the potentials relaxed and DFT didn't.", "A separate calculation of its harmonic spectrum, by frozen waves, found no imaginary mode at its own wavevectors."]}, "run_times": {"this_property": ["The learned potential PET-OMAD, relaxation, and quasi-harmonic phonons in supercells (32-atom unit cell): 2.0 min on 16 vCPUs (Intel Xeon).", "The learned potential PET-MAD, relaxation, and quasi-harmonic phonons in supercells (32-atom unit cell): 4.2 min on 16 vCPUs (AMD EPYC).", "The learned potential PET-OMat, relaxation, and quasi-harmonic phonons in supercells (32-atom unit cell): 3.4 min on 16 vCPUs (AMD EPYC).", "r²SCAN single point, 22 runs (32 atoms, 75 k-points): 26 to 36 s each on 4 vCPUs (AMD EPYC), summing to 11 min.", "r²SCAN single point, 320 runs: from 22 s (64 atoms, 16 k-points) to 1.8 min (128 atoms, 8 k-points, 532 eV cutoff) on 16 vCPUs (AMD EPYC), summing to 4.8 h.", "Together these used 80 vCPU-hours."]}}